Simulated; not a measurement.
{"formula": "MgCdO2", "space_group": "Cm", "property": "Seebeck coefficient against doping and temperature", "of": {"carriers": "holes"}, "method": {"name": "Boltzmann equation at a constant relaxation time, on HSE06's bands with spin–orbit coupling, as our own script fitted them to its levels and r²SCAN's", "program": "The DFT code and BoltzTraP2 26.3.1", "known_error": "In our only tests with gaps over 1 eV in r²SCAN, on three oxides and TiCoSb, whose gaps reach 2.2 eV, it fell short of all 14 measured coefficients, typically by a third."}, "notes": ["BoltzTraP2 interpolated the bands from 269 k-points that symmetry leaves distinct, and misses further points near the edges by about 1 meV.", "Each mass is that of one parabolic band with as many holes and the same conductivity or Seebeck coefficient.", "While one sign of carrier conducts, the coefficient depends on how the relaxation time changes with energy, and not on its length. The second set of values has scattering in proportion to the density of states, which in doped crystals missed measurements by more, nearly always falling short, and sometimes had the wrong sign.", "Doping only moves the Fermi level in the static crystal's bands, which is crude at 10²¹ per cm³. Phonon drag and polarons are left out, and whether the crystal can be so doped or so heated isn't calculated.", "The remaining notes are on the crystal's structure and ground state.", "The gap of an oxide of Zn, Cd, In or tetravalent Sn in r²SCAN is often half the real one."], "caution": "Some of these results are doubtful; see the notes after them.", "values": {"net_doping_per_cm3": [1e+18, 1e+19, 1e+20, 1e+21], "seebeck_coefficient_microvolt_per_K": {"300 K": [686, 488, 291, 105], "600 K": [745, 547, 349, 151], "900 K": [785, 586, 388, 193]}, "seebeck_coefficient_with_scattering_by_density_of_states_microvolt_per_K": {"300 K": [649, 451, 259, 99], "600 K": [730, 532, 335, 143], "900 K": [763, 564, 366, 167]}, "seebeck_coefficient_by_axis_microvolt_per_K": {"best conducting": {"300 K": [689, 491, 294, 108], "600 K": [745, 547, 348, 149], "900 K": [777, 579, 380, 182]}, "second": {"300 K": [652, 454, 255, 49], "600 K": [713, 515, 317, 132], "900 K": [812, 614, 419, 262]}, "third": {"300 K": [667, 470, 277, 121], "600 K": [910, 714, 520, 356], "900 K": [989, 791, 592, 377]}}, "conductivity_over_relaxation_time_1e18_per_ohm_m_s": {"300 K": [0.013, 0.13, 1.3, 11], "600 K": [0.011, 0.11, 1.1, 9.5], "900 K": [0.0088, 0.088, 0.88, 8.0]}, "conductivity_over_relaxation_time_by_axis_1e18_per_ohm_m_s": {"best conducting": {"300 K": [0.037, 0.37, 3.6, 32], "600 K": [0.03, 0.3, 3.0, 27], "900 K": [0.024, 0.24, 2.4, 22]}, "second": {"300 K": [0.003, 0.03, 0.29, 1.8], "600 K": [0.0017, 0.017, 0.17, 1.3], "900 K": [0.0014, 0.014, 0.14, 1.2]}, "third": {"300 K": [0.00027, 0.0026, 0.025, 0.19], "600 K": [0.00033, 0.0033, 0.033, 0.38], "900 K": [0.00069, 0.007, 0.071, 0.81]}}, "fermi_level_below_the_valence_band_top_eV": {"300 K": [-0.15, -0.09, -0.03, 0.06], "600 K": [-0.35, -0.23, -0.11, 0.04], "900 K": [-0.56, -0.38, -0.2, -0.01]}, "conductivity_mass_in_electron_masses": {"300 K": [2.1, 2.1, 2.1, 2.5], "600 K": [2.6, 2.6, 2.7, 3.0], "900 K": [3.2, 3.2, 3.2, 3.5]}, "seebeck_mass_in_electron_masses": {"300 K": [4.5, 4.5, 4.4, 3.8], "600 K": [3.5, 3.5, 3.5, 3.1], "900 K": [3.2, 3.2, 3.2, 3.0]}, "highest_power_factor_over_relaxation_time_1e10_W_per_m_K2_s": {"300 K": 16, "600 K": 23, "900 K": 30}, "doping_at_that_power_factor_per_cm3": {"300 K": 4e+20, "600 K": 7e+20, "900 K": 1e+21}, "seebeck_coefficient_at_that_power_factor_microvolt_per_K": {"300 K": 174, "600 K": 184, "900 K": 193}, "gap_of_these_bands_eV": 2.42}, "structure": {"cell": {"a": 11.229, "b": 3.363, "c": 5.952, "beta": 99.67}, "sites": [["Mg", "2a", 0, 0, 0], ["Mg", "2a", 0.2581, 0, 0.7583], ["Cd", "2a", 0.5074, 0, 0.5137], ["Cd", "2a", 0.7488, 0, 0.2342], ["O", "2a", 0.0811, 0, 0.7308], ["O", "2a", 0.3088, 0, 0.4593], ["O", "2a", 0.549, 0, 0.1668], ["O", "2a", 0.8222, 0, 0.9148]], "relaxed_in": "r²SCAN", "starting_structure": "a calculated one from the Alexandria database"}, "ground_state": {"method": "r²SCAN", "program": "dft", "energy_above_hull_meV_per_atom": 121, "magnetic_order": "none"}, "notes_on_the_results": {"notes": ["The bands are r²SCAN's, corrected by a fit to HSE06's own levels at 60 k-points. Near the edges the fit misses a point that is left out of it by about 2 meV, on average.", "The bands have a gap of 2.42 eV, against a gap of 1.46 eV in r²SCAN with spin–orbit coupling.", "Within 0.3 eV of their top, the valence bands have maxima at Γ (one valley) and at Γ (one valley, 0.23 eV lower).", "The values without an axis are for grains of all orientations side by side. In so low a symmetry the axes are the conductivity's principal ones, which are found anew at each doping and temperature. It can conduct under 5% as well along the second and along the third as it does at best, so the coefficient there is of little use.", "The highest power factor is sought among the dopings of 10¹⁷ to 10²¹ per cm³ that give the coefficient the carriers' own sign, and leave the Fermi level within 0.5 eV of the gap. At 900 K it is still rising at one of those limits.", "The remaining notes are on the crystal's structure and ground state.", "Another structure of this formula, one from OQMD in space group R-3m, lies 62 meV per atom below the crystal."]}, "run_times": {"this_property": ["r²SCAN+SOC single point with band energies, 4 runs (8 atoms, 80 k-points): from 7 s (bands at 13 k-points) to 13 s (bands at 137 k-points) on 16 vCPUs (AMD EPYC), summing to 42 s.", "r²SCAN+SOC single point with band energies (8 atoms, 80 k-points, bands at 10 k-points): 31 s on 4 vCPUs (Intel Xeon).", "Gaussian-process model of a hybrid's correction to the bands, 3 runs: 2 to 3 s each on 4 vCPUs (AMD EPYC), summing to 7 s.", "HSE06+SOC single point with band energies, 2 runs (8 atoms, 36 k-points, light settings): 2.2 min (bands at 20 k-points) and 2.5 min (bands at 27 k-points) on 16 vCPUs (Intel Xeon).", "BoltzTraP2, band interpolation and Boltzmann transport (8 atoms, 12 bands, 269 irreducible k-points): 14 s on 4 vCPUs (AMD EPYC).", "BoltzTraP2, band interpolation and search for valleys (8 atoms, 12 bands, 269 irreducible k-points): 8 s on 4 vCPUs (AMD EPYC).", "Together these used 92 vCPU-minutes."]}}